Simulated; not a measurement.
{"formula": "Cu2SeS", "space_group": "I-42d", "property": "plasma frequency and Fermi velocity", "method": {"name": "r²SCAN", "program": "The DFT code and BoltzTraP2 26.3.1", "known_error": "In our tests on 28 metals, its plasma frequencies missed the measured ones by 13% in the median and were mostly too high, most of all in the magnets Fe and FeSn, at 1.7 and 2.6 times the measured."}, "notes": ["BoltzTraP2 interpolated the bands from 2266 irreducible k-points. The sums over the Fermi surface are at 300 K, without spin–orbit coupling. The plasma frequency is Drude's, unscreened. All electrons are taken to have one mean free path λ, which isn't calculated. Correlations that make electrons heavier are left out."], "structure": {"cell": {"a": 5.293, "c": 10.639}, "sites": [["Cu", "8d", 0.272, 0.25, 0.125], ["Se", "4a", 0, 0, 0], ["S", "4b", 0, 0, 0.5]], "relaxed_in": "r²SCAN", "starting_structure": "a calculated one from the Alexandria database"}, "values": {"plasma_frequency_eV": 4.96, "rms_fermi_velocity_1e5_m_per_s": 4.65, "resistivity_times_mean_free_path_1e-16_ohm_m2": 10.2, "lowest_plasma_frequency_eV": 4.78, "highest_plasma_frequency_eV": 5.29, "resistivity_times_mean_free_path_along_best_axis_1e-16_ohm_m2": 9.43, "resistivity_times_mean_free_path_along_worst_axis_1e-16_ohm_m2": 10.6}, "ground_state": {"method": "r²SCAN", "program": "dft", "energy_above_hull_meV_per_atom": 18, "magnetic_order": "none"}, "notes_on_the_results": {"notes": ["The plasma frequency is 4.78 eV in the ab plane and 5.29 along c, with a root mean square of 4.96. On their own k-mesh, these sums have 0.81 states per eV and atom at the Fermi level.", "The resistivity times λ is 10.6 × 10⁻¹⁶ Ω m² in the ab plane and 9.43 along c, with a harmonic mean of 10.2."]}, "run_times": {"this_property": ["r²SCAN single point with band energies, 2 runs (8 atoms, 288 k-points): 21 s (bands at 66 k-points) and 33 s (bands at 153 k-points) on 4 vCPUs (AMD EPYC).", "r²SCAN single point with band energies, 8 runs (8 atoms, 288 k-points): from 17 s (bands at 320 k-points) to 30 s (bands at 1,133 k-points) on 16 vCPUs (AMD EPYC), summing to 3.0 min.", "BoltzTraP2, band interpolation and Boltzmann transport, 5 runs (8 atoms, 6 bands): from 5 s (330 irreducible k-points) to 31 s (2,266 irreducible k-points) on 4 vCPUs (AMD EPYC), summing to 59 s.", "Together these used 56 vCPU-minutes."]}}